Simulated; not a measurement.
{"formula": "La2SiO4Te", "space_group": "Pbcm", "property": "electric field gradients and quadrupole couplings", "method": {"name": "r²SCAN", "program": "dft", "known_error": "In our tests on 74 crystals, 83 quadrupole couplings of various elements lay typically 10% from the measured ones, and within 25% four times in five, though small ones can be far off."}, "notes": ["The gradients are for atoms at rest. Vzz is the tensor's principal value of largest size. A coupling is the size of eQVzz/h, for the isotope's tabulated quadrupole moment Q (Stone, IAEA, INDC(NDS)-0833, 2021). A site's number counts its element's sites in the structure's order.", "Spin–orbit coupling is left out, which can move the gradients at and beside Te. In our tests it moved some heavy elements' by next to nothing, and Bi's in Bi₂Se₃ by over half.", "The remaining notes are on the crystal's structure and ground state.", "The gap in r²SCAN is typically 20 to 30% too narrow, by our tests."], "caution": "Some of these results are doubtful; see the notes after them.", "values": {"sites": {"La1": {"Vzz_1e21_V_per_m2": 17.7, "asymmetry": 0.84, "Vzz_axis": "at 62° to its shortest bond (to O)", "isotope": "139La", "quadrupole_coupling_size_MHz": 88.0, "highest_NQR_line_MHz": 17.4}, "La2": {"Vzz_1e21_V_per_m2": 12.7, "asymmetry": 0.48, "Vzz_axis": "at 76° to its shortest bond (to O)", "isotope": "139La", "quadrupole_coupling_size_MHz": 63.0, "highest_NQR_line_MHz": 13.2}, "Si": {"Vzz_1e21_V_per_m2": 2.29, "asymmetry": 0.11}, "O1": {"Vzz_1e21_V_per_m2": 4.16, "asymmetry": 0.03, "isotope": "17O", "quadrupole_coupling_size_MHz": 2.57, "highest_NQR_line_MHz": 0.772}, "O2": {"Vzz_1e21_V_per_m2": 4.11, "asymmetry": 0.26, "isotope": "17O", "quadrupole_coupling_size_MHz": 2.54, "highest_NQR_line_MHz": 0.752}, "Te": {"Vzz_1e21_V_per_m2": 5.05, "asymmetry": 0.09}}}, "structure": {"cell": {"a": 6.433, "b": 7.373, "c": 11.386}, "sites": [["La", "4c", 0.1114, 0.25, 0], ["La", "4d", 0.3895, 0.5423, 0.25], ["Si", "4c", 0.6131, 0.25, 0], ["O", "8e", 0.2351, 0.5814, 0.0358], ["O", "8e", 0.4547, 0.2273, 0.613], ["Te", "4d", 0.0986, 0.932, 0.25]], "relaxed_in": "r²SCAN", "starting_structure": "a guess, made by putting other elements into another crystal's structure, and relaxing or resizing it with learned potentials"}, "ground_state": {"method": "r²SCAN", "program": "dft", "energy_above_hull_meV_per_atom": 0, "magnetic_order": "none"}, "notes_on_the_results": {"notes": ["Where the asymmetry is near 1, Vzz's sign and axis say little."]}, "run_times": {"this_property": ["r²SCAN single point with electric field gradients (32 atoms, 90 k-points): 12 s on 16 vCPUs (AMD EPYC)."]}}